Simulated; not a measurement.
{"formula": "BaIr3Ga2", "space_group": "P6/mmm", "property": "optical response and colour of a metal", "method": {"name": "r²SCAN", "program": "dft", "known_error": "In our tests on 21 metals, its reflectance near 633 nm missed the measured one by 4 percentage points in the median, but by 19 to 28 in copper, TiN and AuAl₂, and in an earlier test by 38 in VN."}, "notes": ["The spectrum is that of independent particles, without local fields or spin–orbit coupling. The free electrons' damping isn't calculated, but taken as 0.1 eV. The transitions between bands are smeared by 0.1 eV, and their lifetimes, which would smooth peaks and dips, are left out.", "A reflectance is a flat surface's at normal incidence, and the colour is that of its mirror reflection in daylight. They and ε are means over polarisations. The film is free-standing and has that mean ε, and the sunlight is AM1.5G. The sphere is far smaller than the wavelength, and a value for a range is a mean over photon energy.", "The lowest plasmon is taken as the first energy at which ε₁ rises through zero with an ε₂ under 2, or under 5 if that zero is sharp. The strongest peak of energy loss can lie far higher. Over 8 eV ε₁ often grazes zero, so the plasmon can be many eV wide, and another zero could have counted. Its energy hasn't been tested against measurement."], "structure": {"cell": {"a": 5.74, "c": 3.86}, "sites": [["Ba", "1a", 0, 0, 0], ["Ir", "3g", 0.5, 0, 0.5], ["Ga", "2c", "1/3", "2/3", 0]], "relaxed_in": "r²SCAN", "starting_structure": "a calculated one from the Alexandria database"}, "values": {"unscreened_plasma_energy_of_free_electrons_eV": 5.64, "least_unscreened_plasma_energy_over_polarisations_eV": 4.04, "polarisation_of_plasmon_and_onset": "along c", "lowest_plasmon_eV": 12.52, "interband_onset_eV": null, "reflectance_percent": {"450 nm": 51, "550 nm": 61, "633 nm": 66, "650 nm": 66}, "permittivity_at_633_nm": {"ε1": -10, "ε2": 14}, "interband_ε2": {"0.5 eV": 17, "0.75 eV": 32, "1 eV": 52, "1.25 eV": 49, "1.5 eV": 21, "2 eV": 13, "3 eV": 7.5, "5 eV": 4.7}, "plasmonic_quality_−ε1/ε2_at_633_nm": 0.75, "colour_CIELAB": {"L*": 82, "a*": 2, "b*": 9, "C*": 9}, "sunlight_absorbed_by_an_opaque_piece_percent": 34, "daylight_through_a_10_nm_film_percent": 36, "width_of_hyperbolic_range_eV": 0.0, "absorption_of_a_small_sphere_in_water_um2_per_um3": {"400 to 700 nm": 24, "700 to 1350 nm": 3.8}, "mean_interband_ε2_from_800_to_2500_nm": 38}, "ground_state": {"method": "r²SCAN", "program": "dft", "energy_above_hull_meV_per_atom": 47, "magnetic_order": "none"}, "notes_on_the_results": {"notes": ["The free electrons' plasma energy is 5.64 eV (4.0 across c and 7.9 along c). The plasmon is given for light polarised along c, where the crystal conducts best. That polarisation's ε₁ first rises through zero at 4.55 eV, but with an ε₂ of 4.1 that is too damped to count as a plasmon. With such a loss a zero counts only if its width is under a fifth of its energy, and this one's width is 1.37 eV. The lowest zero that is sharp, or has little loss, is the plasmon at 12.52 eV.", "Up to 8 eV, the mean ε₂ of the transitions between bands has local peaks of 60 at 1.1 eV and 7.6 at 7.4 eV. For light polarised along c, the ε₂ of the transitions between bands is already over 1 at 0.3 eV, the lowest energy that is looked at, so no onset is given. A clear window, in which it stays under 1 just above the plasmon, is looked for only where the plasmon lies under 5 eV.", "At 633 nm, by axis, ε is −6.4 + 15i across c and −19 + 12i along c. Depending on the polarisation, it reflects 59% across c and 79% along c, a contrast of 20 points.", "Between 0.5 and 5 eV, a small sphere of it in water absorbs with its most prominent peak at 4.29 eV, where its cross-section for each volume is 60 μm² per μm³ and ε is −1.8 + 4.8i for the polarisation that absorbs most. The sphere's plasmon needs ε₁ near −3.5 and a small ε₂.", "From 0.53 eV to 1.09 eV, ε₁ is negative for one polarisation and positive for another, and that is the widest of several such stretches. But to count as hyperbolic it has to be larger in size than ε₂ in both, and no such range is 0.05 eV wide. Within that stretch it comes nearest at 0.76 eV, where ε is 19 + 46i across c and −62 + 29i along c."]}, "run_times": {"this_property": ["r²SCAN single point with independent-particle optics (6 atoms, 704 k-points, 98 bands, k·p interpolation between the k-points): 61 s on 4 vCPUs (AMD EPYC)."]}}